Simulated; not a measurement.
{"formula": "PbGdAgTe3", "space_group": "P2_1/m", "property": "Mössbauer parameters", "of": {"nucleus": "155Gd"}, "method": {"name": "r²SCAN+rVV10", "program": "dft", "known_error": "In our tests its isomer shifts missed 17 measured ones by 0.02 mm/s on average, of a range of 0.7."}, "notes": ["The parameters are for atoms at rest. Velocities are for the γ ray of 86.5 keV. The coupling is eQVzz, for the ground level's tabulated quadrupole moment Q of +1270 mb (Stone, IAEA, INDC(NDS)-0833, 2021).", "The isomer shift is against a source in SmPd₃, from the density at the nucleus by a straight line that is fitted to the measured shifts of 17 sites. Thirteen of those sites are in closely related silicides, and none is in an oxide. In our tests on three metals, Vzz was 0.4 to 1.6 times the measured one.", "Spin–orbit coupling is left out, which can move the gradients at and beside Pb, Gd and Te. In our tests it moved some heavy elements' by next to nothing, and Bi's in Bi₂Se₃ by over half.", "The gradients are those of the magnetic state, whose order, uneven filling of the orbitals or slight distortion can give a site a gradient or an asymmetry that the structure's symmetry forbids.", "The remaining notes are on the crystal's structure and ground state.", "Without spin–orbit coupling, a narrow gap in r²SCAN+rVV10 of a compound of Sb, Te, Hg or Tl can be too wide as well as too narrow.", "With spin–orbit coupling a gap in r²SCAN+rVV10 is usually too narrow, so it needn't be nearer the real one than the gap without.", "r²SCAN+rVV10 can choose the wrong magnetic order, or give one to a crystal that really has none."], "caution": "The crystal's structure or ground state is in some doubt; see the notes after the results.", "structure": {"cell": {"a": 8.869, "b": 4.362, "c": 9.918, "beta": 104.13}, "sites": [["Ag", "2e", 0.0808, 0.25, 0.082], ["Pb", "2e", 0.1947, 0.25, 0.7503], ["Gd", "2e", 0.6779, 0.25, 0.6717], ["Te", "2e", 0.0897, 0.25, 0.3684], ["Te", "2e", 0.5737, 0.25, 0.3455], ["Te", "2e", 0.7397, 0.25, 0.99]], "relaxed_in": "r²SCAN+rVV10", "starting_structure": "a calculated one from the Open Quantum Materials Database"}, "values": {"sites": {"Gd": {"isomer_shift_mm_per_s": 0.54, "quadrupole_coupling_mm_per_s": -1.52, "Vzz_1e21_V_per_m2": -3.45, "asymmetry": 0.64, "Vzz_axis": "at 26° to its shortest bond (to Te)"}}}, "ground_state": {"method": "r²SCAN+rVV10", "program": "dft", "energy_above_hull_meV_per_atom": 18, "magnetic_order": "antiferromagnetic"}, "notes_on_the_results": {"notes": ["No hyperfine field is given, since in our tests at Eu and Gd its contact part was 3 to 8 times the whole measured field.", "The remaining notes are on the crystal's structure and ground state.", "The crystal's relaxation moved far from the starting structure.", "The ground state's band edges weren't searched for again with spin–orbit coupling, so its gap with that may be too wide."]}, "run_times": {"this_property": ["r²SCAN+rVV10 single point with electric field gradients (24 atoms, 60 k-points, spin-polarised): 79 s on 16 vCPUs (Intel Xeon)."]}}